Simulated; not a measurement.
{"formula": "CaMg2(SO4)3", "space_group": "P6_3/m", "property": "phonon spectrum", "method": {"name": "harmonic phonons by finite displacements in r²SCAN", "program": "Our DFT code for the forces and phonopy 4.13 for the interpolation, with our own scripts for the force constants and sums", "known_error": "In our tests of r²SCAN, 11 of 136 crystals with a measured structure had an imaginary mode, and in 7 crystals whose lowest mode was at 20i to 73i cm⁻¹, VASP's lay within 9 cm⁻¹ of it."}, "notes": ["The force constants are from frozen waves at 4 distinct wavevectors, on a superlattice that is at least 14 Å across.", "The LO–TO splitting is from Born charges and ε∞ found by perturbation theory in our DFT code with r²SCAN.", "The optical frequencies at Γ are without the shift of the longitudinal modes.", "The zone's boundary is listed only where a wave doubles the cell.", "The dispersion's lines are in the reciprocal axes of the conventional cell, and run from Γ up to the wave that doubles the primitive cell. A point with * is interpolated, which is least sure for the lowest branches, and can make a real mode imaginary. At ζ = 0 the longitudinal modes have their shift for that direction. Only the lowest and the highest modes are listed, and … stands for the rest.", "A negative frequency is an imaginary one.", "The remaining notes are on the crystal's structure and ground state.", "The gap in r²SCAN is typically 20 to 30% too narrow, by our tests."], "caution": "Some of these results are doubtful; see the notes after them.", "values": {"has_imaginary_modes": true, "most_imaginary_frequency_cm-1": -69, "most_imaginary_at": "M", "highest_frequency_cm-1": 1295, "optical_frequencies_at_gamma_cm-1": [-67, -67, 97, 97, 106, 106, 113, 127, 127, 138, 138, 138, 154, 155, 155, 160, 160, 163, 172, 179, 181, 184, 184, 191, 191, 192, 192, 192, 215, 218, 220, 220, 221, 221, 236, 236, 249, 253, 285, 291, 305, 305, 320, 320, 322, 334, 334, 344, 344, 357, 404, 445, 445, 462, 463, 463, 463, 471, 471, 477, 487, 487, 499, 603, 603, 607, 607, 612, 616, 618, 618, 621, 621, 623, 625, 657, 666, 666, 670, 670, 684, 1025, 1025, 1025, 1025, 1038, 1041, 1087, 1087, 1087, 1087, 1137, 1144, 1147, 1147, 1152, 1152, 1185, 1185, 1185, 1185, 1205, 1206, 1245, 1259], "highest_longitudinal_frequency_at_gamma_cm-1": 1295, "frequencies_at_zone_boundary_cm-1": {"M": [-69, 19, 54, 73, 81, 82, 87, 89, 91, 98, 100, 110, 114, 127, 128, 136, 151, 158, 164, 164, 172, 174, 176, 182, 184, 193, 195, 196, 198, 202, 204, 210, 217, 220, 220, 223, 226, 231, 238, 244, 251, 290, 300, 305, 310, 316, 322, 324, 327, 348, 359, 380, 381, 385, 447, 448, 454, 462, 469, 471, 471, 473, 475, 488, 491, 493, 601, 605, 608, 609, 612, 613, 617, 619, 621, 624, 626, 630, 661, 661, 665, 671, 675, 680, 1025, 1027, 1028, 1029, 1036, 1036, 1085, 1087, 1102, 1110, 1115, 1130, 1157, 1158, 1162, 1175, 1176, 1190, 1193, 1206, 1228, 1235, 1242, 1243], "A": [55, 55, 55, 55, 88, 88, 88, 88, 114, 114, 114, 114, 118, 118, 140, 140, 150, 150, 150, 150, 168, 168, 179, 179, 184, 184, 184, 184, 204, 204, 209, 209, 209, 209, 227, 227, 234, 234, 234, 234, 269, 269, 316, 316, 318, 318, 318, 318, 338, 338, 338, 338, 412, 412, 452, 452, 452, 452, 462, 462, 481, 481, 481, 481, 490, 490, 604, 604, 604, 604, 615, 615, 615, 615, 616, 616, 621, 621, 670, 670, 670, 670, 684, 684, 1025, 1025, 1025, 1025, 1040, 1040, 1086, 1086, 1086, 1086, 1140, 1140, 1140, 1140, 1155, 1155, 1194, 1194, 1194, 1194, 1197, 1197, 1289, 1289], "L": [61, 61, 69, 69, 84, 84, 94, 94, 105, 105, 114, 114, 115, 115, 130, 130, 135, 135, 147, 147, 169, 169, 174, 174, 182, 182, 197, 197, 206, 206, 211, 211, 224, 224, 232, 232, 234, 234, 243, 243, 272, 272, 311, 311, 322, 322, 327, 327, 336, 336, 342, 342, 367, 367, 451, 451, 453, 453, 462, 462, 479, 479, 487, 487, 491, 491, 603, 603, 607, 607, 612, 612, 616, 616, 617, 617, 625, 625, 670, 670, 672, 672, 679, 679, 1026, 1026, 1028, 1028, 1036, 1036, 1085, 1085, 1105, 1105, 1122, 1122, 1153, 1153, 1166, 1166, 1178, 1178, 1202, 1202, 1204, 1204, 1275, 1275]}, "dispersion_cm-1": {"(ζ, 0, 0)": {"ζ = 0": [-67, -67, 0, 0, 0, 97, 97, 106, 106, 113, 127, 127, 138, 139, 154, 155, 155, 155, 160, 160, 163, 172, 179, "…", 1205, 1206, 1232, 1245, 1259], "ζ = 1/4*": [-68, -55, 44, 46, 56, 88, 93, 95, 100, 109, 116, 122, 129, 132, 134, "…", 1206, 1215, 1233, 1244, 1253], "ζ = 1/2": [-69, 19, 54, 73, 81, 82, 87, 89, 91, 98, 100, 110, 113, 127, 128, "…", 1206, 1228, 1235, 1242, 1243]}, "(ζ, ζ, 0)": {"ζ = 0": [-67, -67, 0, 0, 0, 97, 97, 106, 106, 113, 127, 127, 138, 139, 154, 155, 155, 155, 160, 160, 163, 172, 179, "…", 1205, 1206, 1232, 1245, 1259], "ζ = 1/3*": [-42, -42, 33, 70, 77, 77, 92, 92, 94, 106, 106, 107, 113, 119, 119, 144, 144, 158, 165, 167, 171, 171, "…", 1181, 1181, 1199, 1207, 1235, 1235, 1238, 1238], "ζ = 1/2": [-69, 19, 54, 73, 81, 82, 87, 89, 91, 98, 100, 110, 113, 127, 128, "…", 1206, 1228, 1235, 1242, 1243]}, "(0, 0, ζ)": {"ζ = 0": [-67, -67, 0, 0, 0, 97, 97, 106, 106, 113, 127, 127, 138, 139, 139, 155, 155, 160, 160, 162, 163, 172, 179, 181, "…", 1185, 1185, 1205, 1245, 1259, 1295], "ζ = 1/4*": [-47, -47, 43, 43, 78, 92, 92, 105, 105, 110, 120, 120, 127, 127, 143, 147, 152, 152, 154, 154, 168, 169, 179, 179, 179, "…", 1190, 1190, 1199, 1222, 1276, 1294], "ζ = 1/2": [55, 55, 55, 55, 88, 88, 88, 88, 114, 114, 114, 114, 118, 118, 140, 140, 150, 150, 150, 150, 168, 168, 179, 179, 185, 185, 185, 185, 204, 204, 209, 209, 209, 209, 227, 227, 234, 234, 234, 234, 269, 269, 316, 316, "…", 1140, 1140, 1140, 1140, 1155, 1155, 1194, 1194, 1194, 1194, 1197, 1197, 1289, 1289]}}, "density_of_states": {"bin_width_cm-1": 100, "percent_of_modes": [7, 19, 13, 11, 11, 0, 17, 0, 0, 0, 8, 10, 4], "percent_imaginary": 1.0}, "mean_frequency_cm-1": null, "zero_point_energy_meV_per_atom": null, "vibrational_entropy_J_per_K_mol_atoms": null, "isochoric_heat_capacity_J_per_K_mol_atoms": null}, "structure": {"cell": {"a": 8.323, "c": 7.381}, "sites": [["Ca", "2b", 0, 0, 0], ["Mg", "4f", "1/3", "2/3", 0.0484], ["S", "6h", 0.3624, 0.033, 0.25], ["O", "6h", 0.0441, 0.203, 0.25], ["O", "6h", 0.1254, 0.5235, 0.25], ["O", "12i", 0.1442, 0.7052, 0.5854]], "relaxed_in": "r²SCAN", "starting_structure": "a calculated one from the Materials Project"}, "ground_state": {"method": "r²SCAN", "program": "our DFT code", "energy_above_hull_meV_per_atom": 6, "magnetic_order": "none"}, "notes_on_the_results": {"notes": ["There are imaginary modes at 2 of the 4 wavevectors that were calculated. The lowest calculated mode is 69i cm⁻¹ at M. It has 52% of its kinetic energy on O and 41% on Ca. Ca moves furthest. So the crystal would distort at 0 K, unless zero-point motion prevents it. Heat can make such a structure stable, which harmonic phonons can't show.", "The sums over the modes don't count as values, since they need every mode to be real. With every imaginary mode, which is 1.0% of all, taken as a real one of the same size, the sums over the zone give a mean frequency of 509 cm⁻¹, a zero-point energy of 94.7 meV per atom, and at 298 K an entropy of 17.1 and a heat capacity of 16.0 J/(K·mol of atoms). The lowest gap in the spectrum runs from 412 to 445 cm⁻¹."]}, "run_times": {"this_property": ["Our DFT code, r²SCAN single point (36 atoms, 48 k-points): 23 s on 4 vCPUs (AMD EPYC).", "Our DFT code, r²SCAN single point, 91 runs: from 16 s (36 atoms, 48 k-points) to 63 s (72 atoms, 24 k-points) on 16 vCPUs (AMD EPYC), summing to 50 min.", "Our DFT code, r²SCAN DFPT permittivity and Born charges with their ground state (36 atoms, 3×3×3 k-mesh, further k-points of its own for the field's response): 21 s on 16 vCPUs (AMD EPYC).", "phonopy, phonon spectrum and thermal properties from given force constants (36 atoms): 26 s on 4 vCPUs (Intel Xeon).", "phonopy, phonon density of states from given force constants (36 atoms): 8 s on 4 vCPUs (Intel Xeon).", "phonopy, phonon dispersion from given force constants (36 atoms): 2 s on 4 vCPUs (Intel Xeon).", "Together these used 13 vCPU-hours."]}}